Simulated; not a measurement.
{"formula": "C14H20O3", "space_group": "P-1", "property": "orbital make-up of the electronic states", "method": {"name": "r²SCAN+rVV10, with Löwdin's projections of the states", "program": "our DFT code", "known_error": "In our tests on 61 crystals, our DFT code and VASP agreed within 0.05 eV on a centre and 1 point on a share nine times in ten, but another choice of orbitals often changes a share by 10 to 60% of itself, and typically moves a centre by 0.1 eV, or by 0.3 for an early metal's d and 0.7 for a metal's p."}, "notes": ["Our DFT code projects the states on free atoms' orbitals, made orthogonal by Löwdin's method, and our own script averages over energy, so counts and shares are approximate.", "A shell's centre is the mean energy of the middle 80% of its filled states, over all its element's atoms, and its marks are the means around their 10% and 90% points. Its count includes its share of the bonds, so a formally empty shell has one too.", "What a shell has below the lowest energy that is counted, as in the 2s bands of N, O and F, is left out, so its count can be short.", "Energies are from the valence-band top, and states are counted down to −12 eV. A shell may have gaps between its marks, so its centre is a mean and needn't be a level. Weight in a distant band can pull a mark far out, and the centre too.", "The shares of the highest filled and the lowest empty state are means over any states that are degenerate with them. Those within 0.3 eV can differ, since a flatter band nearby can outweigh that state.", "The rest of the states lies in shells that aren't named, such as most elements' outer s, or in no orbital, as between the atoms.", "The remaining notes are on the crystal's structure and ground state.", "In a crystal of molecules, the gap in r²SCAN+rVV10 was typically 35 to 45% narrower than by G₀W₀ in our tests."], "caution": "The crystal's structure or ground state is in some doubt; see the notes after the results.", "values": {"filled_shells": {"C 2p": {"electrons_per_atom": 2.8, "centre_eV": -4.46, "lower_mark_eV": -8.4, "upper_mark_eV": -1.6}, "H 1s": {"electrons_per_atom": 0.7, "centre_eV": -4.75, "lower_mark_eV": -9.4, "upper_mark_eV": -1.8}, "O 2p": {"electrons_per_atom": 4.5, "centre_eV": -3.6, "lower_mark_eV": -7.8, "upper_mark_eV": -0.4}}, "shares_within_0.3_eV_of_the_valence_band_top_percent": {"C 2p": 61, "O 2p": 29, "H 1s": 8, "the rest": 1}, "shares_within_0.3_eV_of_the_conduction_band_bottom_percent": {"C 2p": 60, "O 2p": 29, "H 1s": 4, "the rest": 6}, "shares_of_the_highest_filled_state_percent": {"C 2p": 62, "O 2p": 28, "H 1s": 9, "the rest": 1}, "shares_of_the_lowest_empty_state_percent": {"C 2p": 60, "O 2p": 29, "H 1s": 5, "the rest": 6}}, "structure": {"cell": {"a": 7.052, "b": 10.132, "c": 9.792, "alpha": 108.56, "beta": 106.35, "gamma": 102.72}, "sites": [["C", "2i", -0.0136, 0.0499, 0.2687], ["C", "2i", 0.0943, 0.4514, 0.6992], ["C", "2i", 0.0975, 0.6623, 0.3191], ["C", "2i", 0.2201, 0.1333, 0.3658], ["C", "2i", 0.2299, 0.3746, 0.6238], ["C", "2i", 0.2422, 0.5607, 0.864], ["C", "2i", 0.2602, 0.7241, 0.921], ["C", "2i", 0.2739, 0.14, 0.5308], ["C", "2i", 0.2782, 0.2934, 0.383], ["C", "2i", 0.3494, 0.0572, 0.2889], ["C", "2i", 0.3817, 0.2897, 0.0104], ["C", "2i", 0.4529, 0.4696, 0.733], ["C", "2i", 0.4567, 0.5704, 0.8613], ["C", "2i", 0.4846, 0.8017, 0.0467], ["H", "2i", 0.0514, 0.9552, 0.8496], ["H", "2i", 0.0567, 0.0631, 0.7385], ["H", "2i", 0.1097, 0.8954, 0.6808], ["H", "2i", 0.0375, 0.5109, 0.6295], ["H", "2i", 0.1412, 0.7471, 0.9671], ["H", "2i", 0.1964, 0.7403, 0.4419], ["H", "2i", 0.2155, 0.52, 0.9507], ["H", "2i", 0.2173, 0.0298, 0.5292], ["H", "2i", 0.246, 0.7588, 0.8244], ["H", "2i", 0.222, 0.2992, 0.2699], ["H", "2i", 0.3104, 0.9423, 0.2763], ["H", "2i", 0.2759, 0.2336, 0.0531], ["H", "2i", 0.3165, 0.0556, 0.1721], ["H", "2i", 0.2827, 0.3088, 0.9157], ["H", "2i", 0.4449, 0.1875, 0.5962], ["H", "2i", 0.4498, 0.3483, 0.4362], ["H", "2i", 0.4123, 0.5406, 0.2956], ["H", "2i", 0.4813, 0.7974, 0.156], ["H", "2i", 0.5183, 0.1136, 0.3557], ["H", "2i", 0.4512, 0.082, 0.9317], ["O", "2i", 0.1724, 0.2259, 0.6114], ["O", "2i", 0.1811, 0.3746, 0.4727], ["O", "2i", 0.1498, 0.6724, 0.2143]], "relaxed_in": "r²SCAN+rVV10", "starting_structure": "a measured one from the Crystallography Open Database"}, "ground_state": {"method": "r²SCAN+rVV10", "program": "our DFT code", "energy_above_hull_meV_per_atom": 174, "magnetic_order": "none"}, "notes_on_the_results": {"notes": ["The remaining notes are on the crystal's structure and ground state.", "The crystal's relaxation moved far from the starting structure.", "Its volume ends 13% smaller and its cell's a ends 8% shorter than in the measured structure from which it began. The calculation leaves out thermal and zero-point expansion."]}, "run_times": {"this_property": ["Our DFT code, r²SCAN+rVV10 single point with density of states (74 atoms, 36 k-points, 378-point k-mesh for the density of states): 1.9 min on 16 vCPUs (AMD EPYC)."]}}